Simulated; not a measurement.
{"title": "Selective deposition: binding and first reactions of HfCp₂Me₂ [bis(cyclopentadienyl)dimethylhafnium] on amorphous WO₃ with 4.1 OH per nm² (a model of tungsten's native oxide)", "notation": "A star marks what is bound to the surface. Cp is cyclopentadienyl and Me is methyl.", "series": [{"series": "Selective deposition: HfCp₂Me₂ [bis(cyclopentadienyl)dimethylhafnium] on each surface", "what_changes": "the surface"}, {"series": "Selective deposition: each precursor on amorphous WO₃ with 4.1 OH per nm² (a model of tungsten's native oxide)", "what_changes": "the precursor"}], "method": {"slab": "The slab is a free film of fixed area, which a learned potential quenched from the melt, gave three split water molecules on top, and annealed. r²SCAN+rVV10 then relaxed it, and found no lower form in three anneals of 2 ps from 700 K. Its lower part is held, and its back is bare. For this record DFT relaxed all but the 41 held atoms of the slab's 105 (W₂₄H₆O₇₅), in a periodic cell of 13.00 by 13.00 Å at 120° (1.46 nm²) that is 32.5 Å high.", "dft": "Plane-wave PAW DFT, with a cutoff of 540 eV (around which the plane waves fade out), the Γ point alone, Gaussian smearing of 0.01 eV and a dipole correction. Each gas is one molecule in a box, at the same cutoff. Structures were converged on r²SCAN+rVV10's own forces, to 0.03 eV/Å unless a doubt says otherwise, by our optimiser, in which a learned potential only chooses the next point. Each energy is then a single point with a search for lower electronic states, magnetic ones included. The values in HSE06-D3(BJ), optB88-vdW, rev-vdW-DF2 and ωB97M-V are such single points on r²SCAN+rVV10's structures, and not those methods' own minima or saddles. ωB97M-V was run only where r²SCAN+rVV10 gives the slab a gap of over 1.2 eV in all the states concerned.", "search_for_poses": "Poses of the whole molecule were proposed by the learned potential PET-MAD-S 1.6.0 and another learned potential, from 240 starts and by brief heating. DFT relaxed 7 of the lowest. The bound state is the lowest that stayed whole, of those and of the reactions' own starts, and a lower one may exist.", "search_for_reactions": "The sorts of reaction were chosen by rule, from the molecule's groups and the face's sites. Each was searched with the potential PET-MAD (PET-MAD-S 1.6, learned from r²SCAN without spin), with D3(BJ) added, from many docked starts at a few sites of each kind and from the lowest poses, by climbing from half-made bonds and by driving them. A second search with a learned potential proposed further paths. DFT followed the likeliest paths of the likeliest sorts, going by their tops and by how firmly their products are held. A product is its own path's, where one was joined, and a lower one may lie at another site. A saddle has a negative curvature in DFT, and was followed down on both sides unless its outcome says otherwise. No barrier was searched for between the gas, the bound state and a path's own start. A lower path, or another reaction altogether, may exist.", "warnings": "The optimiser's points go through the program's interface for dynamics, which can warn of a trajectory's energy whenever the search jumps to an unrelated structure. A real change of electronic state at a given structure shows against its single point, and is then listed as a doubt.", "states": "All of these are r²SCAN+rVV10's, unless a key names another method. An atom's number is its place in the cell, and a bonded neighbour is any atom within about 1.3 times the sum of the covalent radii, which at a saddle can be a mere contact. Energies count from the surface before the step, with any arriving gas far away. An imaginary wavenumber is from DFT's curvature along a direction that the optimiser's model gave, so its size is a lower limit. A slab's gap and edges are those of the whole thin slab at its k-points, surface states and underside included, so they aren't the material's own. Where a molecule has no bound empty level, its LUMO is a state of its box. The dipole is the whole cell's, and is positive where its positive end is on top. Lists of vibrations hold the other atoms still, and so can give a smaller imaginary one. Positions are those of the molecule and the atoms that hold it, with the vacuum along +z."}, "known_errors": ["This method's transition states missed our check against measurements: r²SCAN+rVV10 put 18 of 19, mostly of small molecules on silicon and metals, lower against the gas than experiments do, and was off by 0.38 eV on average (76% of their mean size, or 3.7 decades in a rate at 250 °C), and rev-vdW-DF2 by 0.30 eV (59%). A second check judged r²SCAN+rVV10's mean errors by pass marks that we fixed beforehand. Its measurements are mostly of small molecules, and its desorptions mostly of weakly bound ones, near 200 K. The 55 free-energy barriers to desorption from metals were 22% off, mostly too high, which passes, but is no better than guessing one value for all (rev-vdW-DF2 was 30% off, mostly too low, and misses). Without Au and Ag r²SCAN+rVV10's error is 32%, which would miss. The 31 on bare oxides and graphite were 18% off, which passes (rev-vdW-DF2 was 29% off, and misses). The 20 prefactors of desorption were 1.5 decades off, mostly too high, which only just passes, but is no better than guessing one value for all. The 16 free-energy barriers to a first reaction on metals were 26% off, mostly too low, which misses (rev-vdW-DF2 was 26% off, mostly too low, and misses). The 14 free-energy barriers to a layer's decomposition on metals were 51% off, mostly too high, which misses, and is no better than guessing one value for all (rev-vdW-DF2 was 50% off, and misses). The worst was four times too high, in a perfect layer that left its fragments no free site, and 3 more layers gave no value. The 10 chances that a precursor reacts at a collision were 4.2 decades off, too high in 8, which misses, and is no better than guessing one value for all (rev-vdW-DF2 was 4.0 decades off, too high in 8, and misses). About half of those references are our estimates from the dose that saturates a face, whereas the calculation is for its best site. The 12 chances that H₂ or CH₄ reacts at a collision with a metal were 1.6 decades off, too high in 12, which passes (rev-vdW-DF2 was 1.0 decades off, too high in 10, and passes). The 43 full layers' densities were 27% off, which misses. On metals the outcome was right for 42 of 43 molecules that react on heating, and 18 of 27 that leave whole, which misses. Another 5 of its slowest cases hadn't ended. No rate was checked for a precursor of Mo, Ru or Hf, on a native oxide, or for any precursor on a layer.", "In r²SCAN+rVV10, 39 bound states moved by 0.02 eV on average (1% of the binding), and by 0.2 eV at most. The tops of 34 fastest reactions moved by 0.11 eV (11% of the barrier): four were lower by 0.1 to 0.5 eV, and three were higher, the worst by 0.8 and 1.2 eV. Once a slower reaction's top fell by 0.5 eV, which made it the fastest. Both searches share their potentials and their rules for sites, so they can miss the same path.", "Outside the rates, energies are electronic ones, extrapolated to no smearing, with no zero-point, thermal or entropy terms and no spin–orbit coupling. They hold for this slab and coverage, and the slab's size wasn't varied for this case.", "The face is one ideal slab, without steps, defects or impurities other than any that its description names, and it carries one such molecule in each cell.", "These are calculated steps on ideal slabs, and no forecast of whether or where a film grows, even where the methods agree. A rule that we built on such steps called 22 of 50 published cases of selective deposition rightly (44%), where always saying “no selectivity” gets 25."], "doubts": ["This is one patch of 1.5 nm² of one glass, whose sites differ from each other and from other patches'. All of its W is W(VI), where a real native oxide has lower oxides and the metal beneath it, which can take or give electrons.", "Some of these results are doubtful; see the notes after them."], "binding": {"value": {"quantity": "adsorption energy, which is negative where it binds. With its sign turned it's the barrier to desorption, if none lies in the way of adsorption", "eV": {"r²SCAN+rVV10": -0.95, "HSE06-D3(BJ)": -0.87, "optB88-vdW": -1.11, "rev-vdW-DF2": -0.83}, "agreement": "The slab's 4 methods with dispersion agree on the sign, and span 0.28 eV, or 29% of r²SCAN+rVV10's value."}, "relaxed_poses_above_the_lowest_in_r²SCAN+rVV10_eV": "0.00, 0.03, 0.08, 0.09, 0.29, 0.29 (it reacted), 0.33. These are the relaxations' own energies, before any search for a lower magnetic state.", "shortest_distances_Å": {"its C to the face's H": 2.06}, "states": {"the surface alone": {"bonded_neighbours_Å": {"H98": "O97 0.96"}, "bader_charges_e": {"H98": 0.62}, "gap_eV": {"r²SCAN+rVV10": 2.83, "HSE06-D3(BJ)": 3.83}, "band_edges_from_the_vacuum_eV": {"r²SCAN+rVV10": {"highest_filled": -8.19, "lowest_empty": -5.36}, "HSE06-D3(BJ)": {"highest_filled": -8.97, "lowest_empty": -5.14}}, "dipole_e_Å": 0.36}, "the free molecule": {"bonded_neighbours_Å": {"Hf106": "12 C at 2.24 to 2.53", "C107": "H112 1.08, C111 1.41, C108 1.41, Hf106 2.52", "C108": "H113 1.08, C107 1.41, C109 1.42, Hf106 2.49"}, "bader_charges_e": {"Hf106": 2.17, "C107": -0.13, "C108": -0.17}, "homo_lumo_gap_eV": {"r²SCAN+rVV10": 4.42, "HSE06-D3(BJ)": 5.3}}, "the bound molecule": {"bonded_neighbours_Å": {"H98": "O97 0.98", "Hf106": "12 C at 2.24 to 2.55", "C107": "H112 1.08, C111 1.42, C108 1.42, Hf106 2.52", "C108": "H113 1.08, C109 1.42, C107 1.42, Hf106 2.49"}, "bader_charges_e": {"H98": 0.63, "Hf106": 2.18, "C107": -0.2, "C108": -0.19, "sum over the atoms from the gas": 0.07}, "gap_eV": {"r²SCAN+rVV10": 0.93, "HSE06-D3(BJ)": 1.67}, "dipole_e_Å": 0.44}}, "vibrations": {"method": "r²SCAN+rVV10, harmonic, with imaginary wavenumbers written as negative", "moving_atoms": "C12H16Hf", "zero_point_energy_less_the_reactants_eV": 0.03, "wavenumbers_per_cm": [3243, 3240, 3232, 3231, 3230, 3227, 3218, 3216, 3213, 3211, 3072, 3067, 3061, 3057, 2987, 2982, 1473, 1466, 1465, 1463, 1437, 1436, 1431, 1429, 1392, 1392, 1387, 1383, 1292, 1283, 1172, 1166, 1148, 1145, 1096, 1087, 1084, 1083, 1044, 1038, 1035, 1029, 934, 930, 926, 919, 865, 864, 862, 859, 846, 839, 834, 829, 826, 821, 648, 640, 636, 630, 622, 615, 521, 485, 479, 444, 310, 293, 292, 280, 254, 247, 231, 220, 196, 177, 148, 140, 137, 96, 72, 70, 53, 44, 36, 24, 17]}, "positions_Å": "O97 0.53 13.15 16.22; H98 0.67 12.36 16.78; Hf106 0.50 8.95 19.55; C107 1.23 10.86 18.09; C108 -0.04 10.43 17.62; C109 -1.00 10.73 18.62; C110 -0.33 11.35 19.69; C111 1.04 11.44 19.37; H112 2.18 10.73 17.59; H113 -0.24 9.94 16.68; H114 -2.06 10.52 18.56; H115 -0.78 11.69 20.61; H116 1.82 11.82 20.00; C117 -1.12 7.04 19.95; C118 -1.29 7.46 18.61; C119 -0.08 7.17 17.91; C120 0.81 6.56 18.82; C121 0.17 6.48 20.08; H122 -1.84 7.14 20.74; H123 -2.16 7.93 18.19; H124 0.10 7.42 16.88; H125 1.83 6.25 18.61; H126 0.61 6.10 20.99; C127 0.19 9.21 21.74; H128 0.77 10.06 22.11; H129 0.51 8.32 22.30; H130 -0.85 9.40 22.02; C131 2.72 8.69 19.60; H132 3.18 8.48 18.63; H133 2.99 7.87 20.26; H134 3.21 9.60 19.98"}, "notes_on_the_binding": ["HSE06-D3(BJ)'s values are less sure, since the program warned of the surface alone and the bound molecule (dispersion reference change)."], "reactions": [{"sort": "exchange of its Me with the face's O–H", "equation": "O–H* + HfCp₂Me₂ → O–Hf(C₅H₅)₂Me* + CH₄", "reacting_bonds": {"where_the_path's_search_began": "at an OH bonded to one W, with that group's own hydrogen", "bonds_to_form": ["H102–C131", "Hf106–O56"], "bonds_to_break": ["O56–H102", "Hf106–C131"]}, "outcome": "One saddle was found on the path.", "doubts": ["Some of these results are doubtful; see the notes after them."], "values": [{"quantity": "barrier, from the bound molecule to the highest saddle", "eV": {"r²SCAN+rVV10": 0.13, "HSE06-D3(BJ)": -0.09, "optB88-vdW": 0.18, "rev-vdW-DF2": 0.12}, "agreement": "The slab's 4 methods with dispersion disagree on the sign, and span 0.27 eV, or 208% of r²SCAN+rVV10's value."}, {"quantity": "energy of the highest saddle, from the reactants apart", "eV": {"r²SCAN+rVV10": -0.81, "HSE06-D3(BJ)": -0.96, "optB88-vdW": -0.93, "rev-vdW-DF2": -0.71, "ωB97M-V": -0.75}, "agreement": "The slab's 5 methods with dispersion agree on the sign, and span 0.25 eV, or 31% of r²SCAN+rVV10's value."}, {"quantity": "reaction energy with all the products on the surface, from the reactants apart", "eV": {"r²SCAN+rVV10": -3.12, "HSE06-D3(BJ)": -3.34, "optB88-vdW": -3.31, "rev-vdW-DF2": -2.93, "ωB97M-V": -3.2}, "agreement": "The slab's 5 methods with dispersion agree on the sign, and span 0.41 eV, or 13% of r²SCAN+rVV10's value."}, {"quantity": "reaction energy with the by-product in the gas, from the reactants apart", "eV": {"r²SCAN+rVV10": -2.88, "HSE06-D3(BJ)": -3.06, "optB88-vdW": -3.0, "rev-vdW-DF2": -2.71, "ωB97M-V": -2.95}, "agreement": "The slab's 5 methods with dispersion agree on the sign, and span 0.35 eV, or 12% of r²SCAN+rVV10's value."}, {"quantity": "desorption energy of the by-product, which includes the surface's relaxation afterwards, with no barrier searched for", "eV": {"r²SCAN+rVV10": 0.24, "HSE06-D3(BJ)": 0.28, "optB88-vdW": 0.31, "rev-vdW-DF2": 0.21, "ωB97M-V": 0.26}, "agreement": "The slab's 5 methods with dispersion agree on the sign, and span 0.10 eV, or 42% of r²SCAN+rVV10's value."}], "notes": ["HSE06-D3(BJ)'s values are less sure, since the program warned of the surface before the step, the path's start, the saddle, the path's end and the surface after the step (dispersion reference change)."], "states": [{"state": "the path's start", "is": "a minimum", "energy_eV": -0.83, "lengths_Å": {"H102–C131": 1.75, "Hf106–O56": 3.54, "O56–H102": 1.02, "Hf106–C131": 2.28}, "bonded_neighbours_Å": {"O56": "H102 1.02, W73 1.83", "H102": "O56 1.02", "Hf106": "12 C at 2.26 to 2.52, H132 2.33", "C131": "H133 1.09, H134 1.09, H132 1.11, Hf106 2.28"}, "bader_charges_e": {"O56": -1.11, "H102": 0.61, "Hf106": 2.16, "C131": -0.54, "sum over the atoms from the gas": 0.14}, "gap_eV": {"r²SCAN+rVV10": 1.3, "HSE06-D3(BJ)": 1.92}, "dipole_e_Å": 0.78, "other_bonds_since_the_reactants": "Hf106–H132 formed"}, {"state": "the saddle", "is": "a saddle", "energy_eV": -0.81, "lengths_Å": {"H102–C131": 1.54, "Hf106–O56": 3.42, "O56–H102": 1.11, "Hf106–C131": 2.32}, "angles_deg": {"O56–H102–C131": 161, "Hf106–C131–H102": 80, "H102–O56–Hf106": 32, "C131–Hf106–O56": 50}, "imaginary_wavenumber_per_cm": 269, "bonded_neighbours_Å": {"O56": "H102 1.11, W73 1.81", "H102": "O56 1.11", "Hf106": "H132 2.24, 12 C at 2.26 to 2.52", "C131": "H133 1.09, H134 1.09, H132 1.11, Hf106 2.32"}, "bader_charges_e": {"O56": -1.07, "H102": 0.55, "Hf106": 2.17, "C131": -0.53}, "gap_eV": {"r²SCAN+rVV10": 1.62, "HSE06-D3(BJ)": 2.25}, "dipole_e_Å": 1.0, "other_bonds_since_the_reactants": "Hf106–H132 formed"}, {"state": "the path's end", "is": "a minimum", "energy_eV": -3.12, "lengths_Å": {"H102–C131": 1.09, "Hf106–O56": 2.06, "O56–H102": 6.0, "Hf106–C131": 7.11}, "bonded_neighbours_Å": {"O56": "W73 1.80, Hf106 2.06", "H102": "C131 1.09", "Hf106": "O56 2.06, 11 C at 2.24 to 2.52", "C131": "H132 1.09, H133 1.09, H134 1.09, H102 1.09"}, "bader_charges_e": {"O56": -1.1, "H102": -0.01, "Hf106": 2.26, "C131": 0.0}, "gap_eV": {"r²SCAN+rVV10": 1.54, "HSE06-D3(BJ)": 2.17}, "dipole_e_Å": 1.06}, {"state": "the surface after the step", "is": "a minimum", "lengths_Å": {"Hf106–O56": 2.06}, "bonded_neighbours_Å": {"O56": "W73 1.80, Hf106 2.06", "Hf106": "O56 2.06, 11 C at 2.24 to 2.53"}, "bader_charges_e": {"O56": -1.1, "Hf106": 2.27}, "gap_eV": {"r²SCAN+rVV10": 1.52, "HSE06-D3(BJ)": 2.15}, "band_edges_from_the_vacuum_eV": {"r²SCAN+rVV10": {"highest_filled": -6.02, "lowest_empty": -4.5}, "HSE06-D3(BJ)": {"highest_filled": -6.44, "lowest_empty": -4.28}}, "dipole_e_Å": 1.06}, {"state": "the leaving gas", "is": "a molecule of CH₄", "lengths_Å": {"H102–C131": 1.09}, "bonded_neighbours_Å": {"H102": "C131 1.09", "C131": "H134 1.09, H133 1.09, H132 1.09, H102 1.09"}, "bader_charges_e": {"H102": -0.01, "C131": 0.02}, "homo_lumo_gap_eV": {"r²SCAN+rVV10": 9.73, "HSE06-D3(BJ)": 10.18}}], "vibrations_at_its_top": {"method": "r²SCAN+rVV10, harmonic, with imaginary wavenumbers written as negative", "moving_atoms": "C12H17Hf", "zero_point_energy_less_the_reactants_eV": -0.03, "wavenumbers_per_cm": [3247, 3244, 3240, 3237, 3230, 3229, 3218, 3214, 3212, 3208, 3125, 3069, 3061, 3059, 2985, 2859, 1484, 1473, 1471, 1467, 1466, 1451, 1449, 1422, 1399, 1394, 1394, 1392, 1311, 1290, 1287, 1277, 1182, 1154, 1150, 1143, 1094, 1088, 1086, 1084, 1047, 1042, 1041, 1035, 1033, 946, 927, 925, 919, 865, 862, 862, 859, 843, 839, 830, 827, 823, 819, 671, 633, 627, 626, 621, 612, 566, 484, 447, 377, 319, 306, 302, 300, 282, 268, 258, 221, 216, 175, 165, 149, 130, 79, 65, 58, 44, 38, 24, 20, -165]}, "positions_Å": {"the saddle": "O56 10.07 3.67 16.57; W73 10.14 3.69 14.76; H102 10.75 3.97 17.39; Hf106 10.46 5.17 19.62; C107 10.93 7.17 18.19; C108 9.73 6.59 17.69; C109 8.74 6.72 18.68; C110 9.32 7.37 19.80; C111 10.67 7.66 19.48; H112 11.86 7.24 17.65; H113 9.59 6.12 16.73; H114 7.72 6.37 18.60; H115 8.82 7.61 20.73; H116 11.37 8.17 20.12; C117 8.52 4.35 20.90; C118 8.49 3.68 19.64; C119 9.60 2.81 19.60; C120 10.32 2.95 20.80; C121 9.65 3.89 21.61; H122 7.80 5.07 21.24; H123 7.76 3.82 18.87; H124 9.88 2.17 18.77; H125 11.24 2.44 21.05; H126 9.96 4.22 22.59; C127 11.95 5.71 21.23; H128 11.48 6.30 22.03; H129 12.77 6.32 20.84; H130 12.39 4.83 21.71; C131 12.03 4.19 18.23; H132 12.54 4.48 19.17; H133 12.56 4.73 17.44; H134 12.25 3.12 18.14", "the surface after the step": "O56 9.99 3.80 16.62; W73 10.14 3.72 14.83; Hf106 10.15 4.36 18.60; C107 10.88 6.67 17.88; C108 9.50 6.57 17.64; C109 8.84 6.42 18.87; C110 9.83 6.45 19.89; C111 11.09 6.60 19.28; H112 11.66 6.78 17.14; H113 9.03 6.58 16.67; H114 7.77 6.32 19.01; H115 9.65 6.38 20.96; H116 12.04 6.64 19.78; C117 8.65 3.65 20.49; C118 8.21 2.97 19.34; C119 9.22 2.06 18.95; C120 10.29 2.19 19.86; C121 9.95 3.19 20.80; H122 8.10 4.41 21.02; H123 7.26 3.12 18.84; H124 9.21 1.41 18.10; H125 11.22 1.64 19.81; H126 10.57 3.53 21.62; C127 12.35 3.95 18.64; H128 12.82 3.99 19.63; H129 12.90 4.65 18.00; H130 12.52 2.93 18.26"}, "notes_on_the_results": {"doubts": ["Another proposed path, which might be lower, came to nothing in DFT. The path has a hump, at which no saddle was found."]}}, {"sort": "scission of its Hf–Me bond", "equation": "HfCp₂Me₂ → Hf(C₅H₅)₂Me* + Me*", "reacting_bonds": {"where_the_path's_search_began": "with the molecule's Hf brought to an O atom bonded to one W, and its C to a W atom bonded to four O, across the bond between those", "bonds_to_form": ["Hf106–O74", "C131–W29"], "bonds_to_break": ["Hf106–C131"], "bonds_free_to_break_or_stay": ["O74–W29"]}, "outcome": "One saddle was found on the path.", "values": [{"quantity": "barrier, from the bound molecule to the highest saddle", "eV": {"r²SCAN+rVV10": 0.57, "HSE06-D3(BJ)": 0.4, "optB88-vdW": 0.62, "rev-vdW-DF2": 0.62}, "agreement": "The slab's 4 methods with dispersion span 0.22 eV, or 39% of r²SCAN+rVV10's value."}, {"quantity": "energy of the highest saddle, from the reactants apart", "eV": {"r²SCAN+rVV10": -0.38, "HSE06-D3(BJ)": -0.47, "optB88-vdW": -0.49, "rev-vdW-DF2": -0.21}, "agreement": "The slab's 4 methods with dispersion agree on the sign, and span 0.28 eV, or 74% of r²SCAN+rVV10's value."}, {"quantity": "reaction energy with all the products on the surface, from the reactants apart", "eV": {"r²SCAN+rVV10": -1.65, "HSE06-D3(BJ)": -1.52, "optB88-vdW": -1.78, "rev-vdW-DF2": -1.41}, "agreement": "The slab's 4 methods with dispersion agree on the sign, and span 0.37 eV, or 22% of r²SCAN+rVV10's value."}], "notes": ["HSE06-D3(BJ)'s values are less sure, since the program warned of the surface before the step, the path's start, the saddle and the path's end (dispersion reference change)."], "states": [{"state": "the saddle", "is": "a saddle", "energy_eV": -0.38, "lengths_Å": {"Hf106–O74": 2.25, "C131–W29": 2.78, "Hf106–C131": 2.44, "O74–W29": 1.73}, "angles_deg": {"C131–Hf106–O74": 72, "W29–O74–Hf106": 127, "Hf106–C131–W29": 86, "O74–W29–C131": 71}, "imaginary_wavenumber_per_cm": 72, "bonded_neighbours_Å": {"W29": "O74 1.73, O63 1.77, O26 1.83, O18 1.83", "O74": "W29 1.73, Hf106 2.25", "Hf106": "O74 2.25, 12 C at 2.33 to 2.55", "C131": "H132 1.09, H134 1.09, H133 1.10, Hf106 2.44"}, "bader_charges_e": {"W29": 3.01, "O74": -1.0, "Hf106": 2.21, "C131": -0.48, "sum over the atoms from the gas": 0.13}, "gap_eV": {"r²SCAN+rVV10": 0.37, "HSE06-D3(BJ)": 1.0}, "dipole_e_Å": 0.74}, {"state": "the path's end", "is": "a minimum", "energy_eV": -1.65, "lengths_Å": {"Hf106–O74": 2.06, "C131–W29": 2.17, "Hf106–C131": 3.62, "O74–W29": 1.83}, "bonded_neighbours_Å": {"W29": "O63 1.81, O26 1.81, O74 1.83, O18 1.93, C131 2.17", "O74": "W29 1.83, Hf106 2.06", "Hf106": "O74 2.06, 11 C at 2.26 to 2.54", "C131": "H134 1.08, H132 1.09, H133 1.10, W29 2.17"}, "bader_charges_e": {"W29": 2.91, "O74": -1.12, "Hf106": 2.26, "C131": -0.34, "sum over the atoms from the gas": 0.51}, "gap_eV": {"r²SCAN+rVV10": 1.79, "HSE06-D3(BJ)": 2.43}, "dipole_e_Å": 1.22}]}, {"sort": "exchange of its C₅H₅ with the face's O–H", "equation": "O–H* + HfCp₂Me₂ → O–Hf(C₅H₅)Me₂* + CpH", "outcome": "DFT joined no sound path from the reactants to the product. A proposed top converged to a saddle, which wasn't followed down.", "doubts": ["Some of these results are doubtful; see the notes after them."], "values": [{"quantity": "barrier, from the bound molecule to the highest saddle", "eV": {"r²SCAN+rVV10": 1.22, "HSE06-D3(BJ)": 1.03, "optB88-vdW": 1.17, "rev-vdW-DF2": 1.16}, "agreement": "The slab's 4 methods with dispersion span 0.19 eV, or 16% of r²SCAN+rVV10's value."}, {"quantity": "energy of the highest saddle, from the reactants apart", "eV": {"r²SCAN+rVV10": 0.27, "HSE06-D3(BJ)": 0.17, "optB88-vdW": 0.07, "rev-vdW-DF2": 0.33}, "agreement": "The slab's 4 methods with dispersion agree on the sign, and span 0.26 eV, or 96% of r²SCAN+rVV10's value."}, {"quantity": "reaction energy with the by-product in the gas, from the reactants apart", "eV": {"r²SCAN+rVV10": -0.76, "HSE06-D3(BJ)": -0.84, "optB88-vdW": -0.92, "rev-vdW-DF2": -0.65}, "agreement": "The slab's 4 methods with dispersion agree on the sign, and span 0.27 eV, or 36% of r²SCAN+rVV10's value."}], "notes": ["HSE06-D3(BJ)'s values are less sure, since the program warned of the surface before the step, the surface after the step and the saddle (dispersion reference change)."], "states": [{"state": "the saddle", "lengths_Å": {"H102–C107": 1.26, "Hf106–O56": 3.43, "O56–H102": 1.38, "Hf106–C107": 2.66, "Hf106–C108": 2.64, "Hf106–C109": 2.55, "Hf106–C110": 2.55, "Hf106–C111": 2.62}, "imaginary_wavenumber_per_cm": 587, "bonded_neighbours_Å": {"O56": "W73 1.76", "H102": "C107 1.26", "Hf106": "12 C at 2.20 to 2.66", "C107": "H112 1.09, H102 1.26, C108 1.46, C111 1.46, Hf106 2.66", "C108": "H113 1.08, C109 1.38, C107 1.46, Hf106 2.64", "C109": "H114 1.08, C108 1.38, C110 1.45, Hf106 2.55", "C110": "H115 1.08, C111 1.38, C109 1.45, Hf106 2.55", "C111": "H116 1.08, C110 1.38, C107 1.46, Hf106 2.62"}, "bader_charges_e": {"O56": -0.99, "H102": 0.4, "Hf106": 2.17, "C107": -0.26, "C108": -0.09, "C109": -0.15, "C110": -0.15, "C111": -0.09}, "gap_eV": {"r²SCAN+rVV10": 2.17, "HSE06-D3(BJ)": 2.95}, "dipole_e_Å": 1.89}, {"state": "the surface after the step", "is": "a minimum", "lengths_Å": {"Hf106–O100": 2.11, "H101–O56": 0.98, "O100–H101": 3.71}, "bonded_neighbours_Å": {"O56": "H101 0.98, W73 1.92, Hf106 2.59", "O100": "W45 1.78, Hf106 2.11", "H101": "O56 0.98", "Hf106": "O100 2.11, O97 2.35, O56 2.59, C127 2.23, C131 2.28, C110 2.50, C108 2.50, C109 2.50, C107 2.51, C111 2.51"}, "bader_charges_e": {"O56": -1.2, "O100": -1.1, "H101": 0.64, "Hf106": 2.37}, "gap_eV": {"r²SCAN+rVV10": 1.03, "HSE06-D3(BJ)": 1.73}, "band_edges_from_the_vacuum_eV": {"r²SCAN+rVV10": {"highest_filled": -6.29, "lowest_empty": -5.27}, "HSE06-D3(BJ)": {"highest_filled": -6.82, "lowest_empty": -5.09}}, "dipole_e_Å": 0.44, "other_bonds_since_the_reactants": "O56–Hf106 and O97–Hf106 formed"}], "notes_on_the_results": {"doubts": ["Its saddle is DFT's version of a proposed path's top, and wasn't joined to the reactants and the product, so a higher one may lie on the way."]}}], "other_sorts_that_were_searched": [{"sort": "scission of one of its C–H bonds", "equation": "HfCp₂Me₂ → C₁₂H₁₅Hf* + H*, by C–H scission", "outcome": "The potential ranked it behind those above, so DFT didn't follow it."}], "rates": {"about": "Rates are by transition-state theory, from each named method's energies on r²SCAN+rVV10's structures, with a value for each temperature. The spread is the range of the methods' logarithms. rev-vdW-DF2 and optB88-vdW are close kin, so their agreement shows little. Gases are ideal, with their translation, rigid rotation, symmetry number and spin. Calculated vibrations are r²SCAN+rVV10's harmonic ones, of the whole molecule and of the surface's light atoms that it engages. A small imaginary one counts as real, and any under 50 cm⁻¹ is raised to that. Estimated vibrations come from a rule of ours, which turns a gas's rigid motions into soft vibrations and is fitted to calculated ones, so their prefactors are only typical ones. On 919 calculated states, most of them outside that fit, it misses the free energy's thermal part by 12% on average (about 13-fold in a rate at 280 °C), and by far more with bulky ligands, so it's shifted to match a like calculated state where there is one. Every site is taken to cover 0.2 nm², to match the calculated one, to ignore its neighbours and to trap each molecule that strikes it while it's empty. Desorption follows from that by detailed balance. “At once” marks a constant over kT/h, about 10¹³ s⁻¹, where this theory fails and no spread is given. A reaction's rate is how fast an unreacted site is converted for good, if that were its only reaction. A product can fall back until its by-product leaves, or until a further step uses it up, which is assumed to take a second. Only the time that a site spends unreacted is counted, so a rate can exceed that step's. The rate includes the wait for a molecule, so it can't exceed the collisions, and methods that all reach that limit may still differ on the barrier. Tunnelling, other conformers and a weakly bound molecule's free gliding are left out, so the spread isn't the whole error. These are single steps on an ideal face, and not rates of growth.", "celsius": [150, 250, 350, 450], "gas_pressure_Pa": 10, "log10_collisions_with_a_site_per_second": [4.1, 4.1, 4.1, 4.0], "the_whole_molecule": {"vibrations": "calculated", "entropy_of_adsorption_J_per_mol_K_at_250_C_and_1_bar": -190, "desorption": {"log10_prefactor_per_second_at_250_C": 17.8, "arrhenius_activation_energy_eV_at_250_C": {"r²SCAN+rVV10": 0.83, "rev-vdW-DF2": 0.71, "optB88-vdW": 0.99, "HSE06-D3(BJ)": 0.75}, "log10_rate_constant_per_second": {"r²SCAN+rVV10": [7.9, 9.8, 11.1, 12.0], "rev-vdW-DF2": [9.3, 10.9, 12.0, 12.8], "optB88-vdW": [6.0, 8.3, 9.8, 10.8], "HSE06-D3(BJ)": [8.8, 10.6, 11.7, 12.5], "spread": [3.3, 2.6, 2.2, 2.0]}}, "log10_share_of_sites_taken_if_it_did_not_react": {"r²SCAN+rVV10": [-3.7, -5.7, -7.0, -7.9], "rev-vdW-DF2": [-5.1, -6.8, -7.9, -8.7], "optB88-vdW": [-1.8, -4.2, -5.7, -6.8], "HSE06-D3(BJ)": [-4.7, -6.5, -7.6, -8.5], "spread": [3.3, 2.6, 2.2, 1.9]}}, "reactions": [{"equation": "O–H* + HfCp₂Me₂ → O–Hf(C₅H₅)₂Me* + CH₄", "vibrations": "calculated", "over_its_transition_state_from_the_bound_molecule": {"log10_prefactor_per_second_at_250_C": 11.9, "arrhenius_activation_energy_eV_at_250_C": {"r²SCAN+rVV10": 0.06, "rev-vdW-DF2": 0.05, "optB88-vdW": 0.1}, "log10_rate_constant_per_second": {"r²SCAN+rVV10": [11.2, 11.3, 11.4, 11.5], "rev-vdW-DF2": [11.4, 11.5, 11.5, 11.6], "optB88-vdW": [10.7, 10.9, 11.1, 11.2], "HSE06-D3(BJ)": ["at once", "at once", "at once", 13.1], "spread": [null, null, null, 1.9]}}, "log10_reverse_rate_constant_per_second": {"r²SCAN+rVV10": [-15.9, -10.9, -7.6, -5.1], "rev-vdW-DF2": [-14.8, -10.1, -6.8, -4.5], "optB88-vdW": [-16.8, -11.7, -8.2, -5.7], "HSE06-D3(BJ)": [-16.7, -11.6, -8.1, -5.6], "ωB97M-V": [-17.6, -12.3, -8.8, -6.2], "spread": [2.8, 2.2, 2.0, 1.7]}, "desorption_of_its_by_product": {"log10_prefactor_per_second_at_250_C": 12.7, "arrhenius_activation_energy_eV_at_250_C": {"r²SCAN+rVV10": 0.13, "rev-vdW-DF2": 0.1, "optB88-vdW": 0.2, "HSE06-D3(BJ)": 0.17, "ωB97M-V": 0.15}, "log10_rate_constant_per_second": {"r²SCAN+rVV10": [11.1, 11.5, 11.6, 11.8], "rev-vdW-DF2": [11.4, 11.7, 11.9, 11.9], "optB88-vdW": [10.3, 10.8, 11.1, 11.3], "HSE06-D3(BJ)": [10.7, 11.1, 11.3, 11.5], "ωB97M-V": [10.9, 11.3, 11.5, 11.6], "spread": [1.1, 0.9, 0.8, 0.6]}}, "log10_chance_that_a_colliding_molecule_reacts_before_it_leaves": {"r²SCAN+rVV10": [0.0, 0.0, -0.2, -0.6], "rev-vdW-DF2": [0.0, -0.1, -0.6, -1.2], "optB88-vdW": [0.0, 0.0, 0.0, -0.2], "HSE06-D3(BJ)": [0.0, 0.0, 0.0, -0.1], "spread": [0.0, 0.1, 0.6, 1.1]}, "log10_rate_per_site_per_second_if_it_were_the_only_reaction": {"r²SCAN+rVV10": [4.1, 4.1, 3.9, 3.4], "rev-vdW-DF2": [4.1, 4.0, 3.5, 2.8], "optB88-vdW": [4.1, 4.1, 4.0, 3.9], "HSE06-D3(BJ)": [4.1, 4.1, 4.0, 3.9], "spread": [0.0, 0.1, 0.5, 1.1]}}, {"equation": "HfCp₂Me₂ → Hf(C₅H₅)₂Me* + Me*", "note": "By r²SCAN+rVV10 at 250 °C its product mostly falls back, so its rate rests on the assumed further step, and would be higher if that is quicker.", "vibrations": "calculated and estimated", "over_its_transition_state_from_the_bound_molecule": {"log10_prefactor_per_second_at_250_C": 11.9, "log10_rate_constant_per_second": {"r²SCAN+rVV10": [5.4, 6.7, 7.5, 8.1], "rev-vdW-DF2": [4.8, 6.1, 7.1, 7.7], "optB88-vdW": [4.8, 6.2, 7.1, 7.8], "HSE06-D3(BJ)": [7.4, 8.3, 8.8, 9.3], "spread": [2.6, 2.2, 1.7, 1.6]}}, "log10_rate_per_site_per_second_if_it_were_the_only_reaction": {"r²SCAN+rVV10": [1.7, 0.4, -2.0, -3.8], "rev-vdW-DF2": [-0.4, -1.8, -3.9, -5.4], "optB88-vdW": [3.0, 1.6, -1.0, -2.9], "HSE06-D3(BJ)": [2.4, -0.8, -3.1, -4.7], "spread": [3.4, 3.4, 2.9, 2.5]}}, {"equation": "O–H* + HfCp₂Me₂ → O–Hf(C₅H₅)Me₂* + CpH", "vibrations": "calculated and estimated", "over_its_transition_state_from_the_bound_molecule": {"log10_prefactor_per_second_at_250_C": 11.9, "log10_rate_constant_per_second": {"r²SCAN+rVV10": [-1.7, 0.9, 2.6, 3.9], "rev-vdW-DF2": [-1.1, 1.4, 3.1, 4.3], "optB88-vdW": [-1.2, 1.3, 3.0, 4.2], "HSE06-D3(BJ)": [0.5, 2.7, 4.2, 5.2], "spread": [2.2, 1.8, 1.6, 1.3]}}, "log10_rate_per_site_per_second_if_it_were_the_only_reaction": {"r²SCAN+rVV10": [-5.5, -4.8, -4.4, -4.0], "rev-vdW-DF2": [-6.2, -5.4, -4.8, -4.4], "optB88-vdW": [-3.0, -2.8, -2.7, -2.6], "HSE06-D3(BJ)": [-4.2, -3.8, -3.5, -3.3], "spread": [3.2, 2.6, 2.1, 1.8]}}]}, "notes_on_the_results": {"doubts": ["D3's coefficients for W switch near these structures, by a step of about 0.13 eV for each such atom, so HSE06-D3(BJ)'s values are less sure."]}, "run_times": ["placing of the adsorbate's starts, by geometry alone: 6 s on 4 vCPUs (Intel Xeon).", "relaxations with a learned potential, and not DFT, 2 runs (134 atoms): 2 to 55 s each on one shared H100.", "anneals by molecular dynamics, and relaxations with a learned potential, and not DFT, 4 runs (123 to 134 atoms): 30 to 52 s each on one shared H100.", "search for poses with the learned potential PET-MAD-S 1.6.0 and D3 (134 atoms): 1,594 s on 16 vCPUs (AMD EPYC).", "r²SCAN+rVV10 relaxation, with the learned potential PET-MAD choosing the steps, 17 runs (105 to 134 atoms): 43 to 1,510 s each on 16 vCPUs (AMD EPYC, Intel Xeon).", "r²SCAN+rVV10 single point, with a search for lower electronic states, 20 runs (105 to 134 atoms): 87 to 508 s each on 16 vCPUs (AMD EPYC, Intel Xeon).", "r²SCAN+rVV10 relaxation of a molecule in the DFT code, with the learned potential PET-MAD choosing the steps (29 atoms): 43 s on 16 vCPUs (AMD EPYC).", "r²SCAN+rVV10 single point of a molecule in the DFT code, with a search for lower electronic states (29 atoms): 41 s on 16 vCPUs (AMD EPYC).", "search for the step's paths with the learned potential PET-MAD and D3(BJ), 4 runs (134 atoms): 3,331 to 7,101 s each on 32 vCPUs (AMD EPYC).", "first guesses at the step's saddles with the learned potential PET-MAD and D3(BJ), 4 runs (134 atoms): 348 to 768 s each on 16 vCPUs (AMD EPYC).", "searches for saddles and their ends with a learned potential, and not DFT, 12 runs (134 atoms): 16 to 439 s each on one shared H100.", "turning groups about their bonds, with no energies, 4 runs: 3 to 4 s each on 4 vCPUs (AMD EPYC).", "checks of the proposed structures with the learned potential PET-MAD and D3(BJ), 4 runs (134 atoms): 300 to 373 s each on 8 vCPUs (Intel Xeon).", "r²SCAN+rVV10 search for saddles and their ends in the DFT code, with the learned potential PET-MAD choosing the steps, 3 runs (134 atoms): 4,776 to 12,255 s each on 32 vCPUs (Intel Xeon).", "rev-vdW-DF2 single point of a molecule in the DFT code, with a search for lower electronic states (29 atoms): 24 s on 16 vCPUs (AMD EPYC).", "optB88-vdW single point of a molecule in the DFT code, with a search for lower electronic states (29 atoms): 30 s on 16 vCPUs (AMD EPYC).", "HSE06-D3(BJ) single point of a molecule in the DFT code, with a search for lower electronic states (29 atoms): 14 s on one H200.", "rev-vdW-DF2 single point, with a search for lower electronic states, 4 runs (105 to 134 atoms): 55 to 167 s each on 16 vCPUs (AMD EPYC, Intel Xeon).", "optB88-vdW single point, with a search for lower electronic states, 4 runs (105 to 134 atoms): 66 to 181 s each on 16 vCPUs (AMD EPYC, Intel Xeon).", "HSE06-D3(BJ) single point, with a search for lower electronic states (105 atoms): 19 s on one H200.", "rev-vdW-DF2 single points on 3 structures in the DFT code, with a search for lower electronic states (134 atoms): 297 s on 16 vCPUs (Intel Xeon).", "optB88-vdW single points on 3 structures in the DFT code, with a search for lower electronic states (134 atoms): 285 s on 16 vCPUs (Intel Xeon).", "HSE06-D3(BJ) single points on 3 structures in the DFT code, with a search for lower electronic states (134 atoms): 1,506 s on 16 vCPUs (Intel Xeon).", "r²SCAN+rVV10 relaxation of a molecule in the DFT code, with the learned potential PET-MAD choosing the steps, 2 runs (5 to 11 atoms): 14 to 51 s each on 8 vCPUs (AMD EPYC, Intel Xeon).", "r²SCAN+rVV10 single point of a molecule in the DFT code, with a search for lower electronic states, 2 runs (5 to 11 atoms): 24 to 55 s each on 8 vCPUs (AMD EPYC, Intel Xeon).", "ωB97M-V single point of a molecule in the DFT code, with a search for lower electronic states (29 atoms): 17 s on one H200.", "rev-vdW-DF2 single point of a molecule in the DFT code, with a search for lower electronic states, 2 runs (5 to 11 atoms): 19 to 24 s each on 8 vCPUs (AMD EPYC, Intel Xeon).", "optB88-vdW single point of a molecule in the DFT code, with a search for lower electronic states, 2 runs (5 to 11 atoms): 22 to 39 s each on 8 vCPUs (Intel Xeon).", "HSE06-D3(BJ) single point of a molecule in the DFT code, with a search for lower electronic states, 2 runs (5 to 11 atoms): 20 to 48 s each on 8 vCPUs (Intel Xeon).", "ωB97M-V single point of a molecule in the DFT code, with a search for lower electronic states (5 atoms): 76 s on 8 vCPUs (Intel Xeon).", "ωB97M-V single point, with a search for lower electronic states (105 atoms): 59 s on one H200.", "rev-vdW-DF2 single points on 4 structures in the DFT code, with a search for lower electronic states (134 atoms): 236 s on 16 vCPUs (AMD EPYC).", "optB88-vdW single points on 4 structures in the DFT code, with a search for lower electronic states (134 atoms): 509 s on 16 vCPUs (Intel Xeon).", "HSE06-D3(BJ) single points on 4 structures in the DFT code, with a search for lower electronic states (134 atoms): 1,620 s on 16 vCPUs (AMD EPYC).", "ωB97M-V single points on 4 structures in the DFT code, with a search for lower electronic states (134 atoms): 9,383 s on 16 vCPUs (AMD EPYC).", "search for the lowest product with the learned potential PET-MAD and D3(BJ) (134 atoms): 526 s on 16 vCPUs (Intel Xeon).", "r²SCAN+rVV10 search near a path's top in the DFT code, with the learned potential PET-MAD choosing the steps, 3 runs (134 atoms): 246 to 773 s each on 16 vCPUs (AMD EPYC, Intel Xeon).", "HSE06-D3(BJ) single point, with a search for lower electronic states, 3 runs (123 to 134 atoms): 406 to 875 s each on 16 vCPUs (AMD EPYC, Intel Xeon).", "ωB97M-V single point, with a search for lower electronic states (134 atoms): 8,849 s on 16 vCPUs (Intel Xeon).", "r²SCAN+rVV10 force constants by finite differences in the DFT code, 19 runs (29 to 134 atoms): 81 to 2,844 s each on 16 vCPUs (AMD EPYC, Intel Xeon).", "r²SCAN+rVV10 force constants by finite differences in the DFT code (5 atoms): 83 s on 8 vCPUs (AMD EPYC)."]}